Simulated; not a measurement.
{"formula": "RbSrDyCl6", "space_group": "P-31c", "property": "refractive index and optical absorption", "method": {"name": "r²SCAN+rVV10 by independent particles, moved to HSE06's gap, without excitons, local fields, phonons or spin–orbit coupling", "program": "our DFT code", "known_error": "We have no test with 4f electrons held in the core, and in our tests on 54 other crystals with direct gaps over 1.2 eV, it missed the refractive index measured below the gap by 3% on average."}, "notes": ["The 4f electrons of Dy are held in the core, so every transition from or to them is missing, and the real crystal can absorb light below these onsets.", "The onsets rest on HSE06's gap, which is too narrow in such halides, and leave out excitons, which lower a real edge and so take back part of that error. In our tests on five, that gap lay from 1.5 eV under the measured edge of absorption to 0.3 above it.", "The remaining notes are on the crystal's structure and ground state.", "Dy is calculated as trivalent, with its 4f electrons held in the core, so their moment and levels are left out. Its PAW file is pslibrary's, regenerated with an added f projector that was set by agreement with VASP.", "The gap in r²SCAN+rVV10 is usually too narrow, but the 4f levels that are left out, above all Pr's and Tb's, can really lie inside a wide gap, and make the real one narrower still."], "structure": {"cell": {"a": 7.314, "c": 13.048}, "sites": [["Rb", "2b", 0, 0, 0], ["Sr", "2c", "1/3", "2/3", 0.25], ["Dy", "2d", "2/3", "1/3", 0.25], ["Cl", "12i", 0.0251, 0.3856, 0.634]], "relaxed_in": "r²SCAN+rVV10", "starting_structure": "a calculated one from the Alexandria database"}, "values": {"refractive_index_at_long_wavelengths": 1.61, "electronic_permittivity": 2.6, "refractive_index_at_589_nm": 1.63, "refractive_index_at_589_nm_by_polarisation": {"across c": 1.64, "along c": 1.62}, "birefringence_at_long_wavelengths": 0.016, "birefringence_at_589_nm": 0.017, "abbe_number": 45, "onset_of_direct_absorption_at_1_per_μm_eV": 6.98, "onset_above_band_gap_eV": 0.05, "onset_of_direct_absorption_at_10_per_μm_eV": 7.07, "direct_absorption_at_589_nm_per_μm": 0, "efficiency_of_an_ideal_solar_cell_0.5_μm_thick_by_direct_absorption_percent": 0.0}, "ground_state": {"method": "r²SCAN+rVV10", "program": "our DFT code", "energy_above_hull_meV_per_atom": 53, "magnetic_order_without_4f_moments": "none"}, "notes_on_the_results": {"notes": ["Every transition is moved up by 0.91 eV, which makes the least direct gap 6.97 eV, as in HSE06. The band gap in HSE06 is 6.93 eV, and without phonons nothing is absorbed between the two.", "The transition across r²SCAN+rVV10's least direct gap, at M, is weak: its Kane energy 2|p|²/m is 0.06 eV, as a mean over polarisations (0.01 across c and 0.17 along c). That is summed over the 2 transitions within about 0.03 eV of the lowest. The first transition at that point whose mean Kane energy is 1 eV or more lies 0.30 eV higher. But absorption is strong just above that gap, so the transition across the least direct gap doesn't describe the edge.", "The polarisations' onsets lie close together: their spread, from where one reaches 1 per μm to where all do, is 0.03 eV.", "Up to 14 eV, the mean ε₂, smoothed by 0.1 eV, has peaks of 4.8 at 7.5 eV and 3.8 at 9.5 eV."]}, "run_times": {"this_property": ["Our DFT code, HSE06 single point with band energies (18 atoms, 12 k-points, bands at 4 k-points): 3.1 min on 16 vCPUs (Intel Xeon).", "Our DFT code, r²SCAN+rVV10 single point with independent-particle optics (18 atoms, 48 k-points, 205 bands, k·p interpolation between the k-points): 3.4 min on 4 vCPUs (Intel Xeon).", "Our DFT code, r²SCAN+rVV10 single point with independent-particle optics (18 atoms, 48 k-points, 1 k-point for the optics, 83 empty bands): 90 s on 4 vCPUs (Intel Xeon).", "Together these used 70 vCPU-minutes."]}}